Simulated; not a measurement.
{"formula": "BiMnO3", "space_group": "C2/c", "property": "the optical frequencies, with the atoms that move in each", "method": {"name": "lattice dynamics at Γ, starting from the crystal as relaxed in r²SCANh", "program": "our DFT code", "as_run": ["Our DFT code calculated the vibrations at Γ from displacements in r²SCANh, for the relaxed crystal, in its magnetic order. The force constants come from a coarser k-mesh than usual, on which soft polar vibrations come out too soft."], "in_general": "The harmonic frequencies at the zone centre of the primitive cell are calculated in the ground state's own method and magnetic order, for a metal or an insulator. They leave out the longitudinal shift, anharmonicity and the rest of the zone, so they can't show that a crystal is stable. Against 15 or more crystals' measurements, r²SCAN's and HSE06's highest frequency was typically 2 or 3% off, more if soft. Our DFT code gives the force constants, or VASP the forces on displaced atoms, from which our own scripts take them. The scripts impose the crystal's symmetry and the acoustic sum rule, and find the modes."}, "notes": ["Our DFT code calculated the vibrations at Γ from displacements in r²SCANh, for the relaxed crystal, in its magnetic order. The force constants come from a coarser k-mesh than usual, on which soft polar vibrations come out too soft."], "caution": "Some of these results are doubtful; see the notes after them.", "values": {"lowest_optical_vibration_at_Γ_in_cm⁻¹": null, "highest_vibration_at_Γ_without_the_longitudinal_shift_in_cm⁻¹": null}, "structure": {"cell": {"a": 9.555, "b": 5.625, "c": 9.867, "beta": 111.04}, "sites": [["Bi", "8f", 0.1371, 0.217, 0.6256], ["Mn", "4c", 0.25, 0.25, 0], ["Mn", "4e", 0, 0.2085, 0.25], ["O", "8f", 0.1006, 0.1697, 0.081], ["O", "8f", 0.1452, 0.4254, 0.368], ["O", "8f", 0.1465, 0.0489, 0.8354]], "relaxed_in": "r²SCANh", "starting_structure": "a calculated one from the Materials Project"}, "notes_on_the_results": {"notes": ["This tool's values are printed only as calculated, and are too unsure to count as results. It has a soft vibration that may be polar, which may need a finer k-mesh than is used for a cell of this size.", "Optical vibrations at Γ in cm⁻¹, each with the element that has the largest share of its kinetic energy: 48 (78% Bi), 74 (92% Bi), 75 (78% Bi), 77 (86% Bi), 87 (91% Bi), 88 (84% Bi), 92 (57% O), 100 (79% Bi), 101 (96% Bi), 108 (96% Bi), 109 (55% O), 138 (77% O), 140 (39% Mn), 187 (67% Mn), 192 (57% O), 198 (61% O), 214 (57% Mn), 216 (61% Mn), 223 (53% O), 230 (48% Mn), 238 (50% O), 243 (55% Mn), 253 (83% O), 277 (50% Mn), 286 (52% O), 287 (84% O), 294 (67% O), 318 (56% O), 325 (54% O), 330 (84% O), 333 (73% O), 358 (95% O), 361 (62% O), 362 (93% O), 363 (76% O), 365 (90% O), 386 (86% O), 386 (58% O), 391 (86% O), 420 (94% O), 421 (85% O), 438 (98% O), 454 (99% O), 457 (94% O), 468 (79% O), 475 (99% O), 478 (78% O), 489 (74% O), 493 (86% O), 525 (96% O), 535 (87% O), 537 (91% O), 562 (87% O), 573 (91% O), 631 (100% O), 633 (90% O), 633 (90% O). In a polar crystal these are the transverse frequencies.", "Each element's frequency in cm⁻¹, if one of its atoms moved in every primitive cell, all in step, with the other atoms held, as a root mean square over sites and directions: Bi 120, Mn 304 and O 408. The root mean square of all the frequencies at Γ, with the three acoustic ones as zero, is 348 cm⁻¹."]}, "run_times": {"this_calculation": ["Our DFT code, r²SCANh finite-difference Γ-point phonons with their ground state (20 atoms, 15 k-points, spin-polarised): 58 min on 16 vCPUs (AMD EPYC)."]}}